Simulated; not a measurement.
{"formula": "Ca5Zn2In", "space_group": "I4/mcm", "property": "surface energy and work function", "of": {"face": "(0 0 1)", "termination": "half a plane of In, with 2 Ca at 1.62 Å beneath it as cut"}, "method": {"name": "r²SCAN on a slab", "program": "dft", "known_error": "In our r²SCAN tests on four faces of Fe and Ni, work functions were 0.25 to 1.0 eV too low, and Fe's mean surface energy matched measurement; other magnets' are untested."}, "notes": ["The slab was started in the crystal's magnetic order, and no other was tried at the face.", "The surface stress is rough: in our test on one face of a metal, it went from 0.8 to 1.9 N/m with the mesh and the thickness.", "The cut leaves half of one plane on each side, and a face that ends in a whole plane can have very different values.", "The cut breaks 15.7 Ca–In (3.35 to 3.83 Å) and 6.3 Ca–Ca (3.64 Å) bonds per nm², for the two new faces together.", "The slab is bare and stoichiometric. A learned potential (PET-OMat) chose its cut and starting positions, from which r²SCAN relaxed it. A reconstruction may have been missed, and no other thickness was tried."], "caution": "The crystal's structure or ground state is in some doubt; see the notes after the results.", "values": {"surface_energy_J_per_m2": 0.7, "work_function_eV": 3.4, "tensile_surface_stress_averaged_over_directions_N_per_m": -0.2, "outer_atoms_move_out_from_slab_middle_A": {"In": -0.6}}, "structure": {"cell": {"a": 7.972, "c": 15.302}, "sites": [["Ca", "4c", 0, 0, 0], ["Ca", "16l", 0.1759, 0.6759, 0.1444], ["Zn", "8h", 0.3902, 0.8902, 0], ["In", "4a", 0, 0, 0.25]], "relaxed_in": "r²SCAN", "starting_structure": "a calculated one from the Alexandria database", "slab": {"atoms": 32, "thickness_A": 15.3, "surface_cell": {"a": 7.97, "b": 7.97, "gamma": 90.0}}}, "ground_state": {"method": "r²SCAN", "program": "dft", "energy_above_hull_meV_per_atom": 0, "magnetic_order": "ferromagnetic"}, "notes_on_the_results": {"notes": ["Another cut of this face gives 0.7 J/m², as the mean of its two sides.", "The remaining notes are on the crystal's structure and ground state.", "DFT often gives a metal weak moments that the real one lacks, so this one's may not be real."]}, "run_times": {"this_property": ["The learned potential PET-OMat, first guess at the structure, which DFT may not use (16 atoms): 30 s on 4 vCPUs (AMD EPYC).", "The learned potential PET-OMat, screening and relaxations of candidate slabs, 4 runs (at most 96 atoms): from 47 s (1 face) to 3.9 min (14 faces) on 16 vCPUs, summing to 6.5 min.", "r²SCAN relaxation in a fixed cell, 5 runs (spin-polarised, cell with vacuum): from 96 s (32 atoms, 25 k-points, 4 steps) to 15 min (64 atoms, 10 k-points, 6 steps) on 16 vCPUs, summing to 36 min.", "r²SCAN single point, 9 runs (spin-polarised): from 90 s (32 atoms, 49 k-points, cell with vacuum) to 23 min (16 atoms, 504 k-points) on 16 vCPUs, summing to 75 min.", "Together these used 32 vCPU-hours.", "These runs were for 5 cuts of its faces together."]}}